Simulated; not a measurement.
{"formula": "C20H26Cl4F2N8P4", "space_group": "P-1", "property": "band gap", "method": {"name": "HSE06, without phonons or spin–orbit coupling, but for the values that name the coupling", "program": "dft", "known_error": "In our tests on crystals of molecules or rare-gas atoms, HSE06's gap was 2 to 4.6 eV narrower than our G₀W₀'s and 3.8 narrower than one measured band gap, though 0.3 above one edge of absorption."}, "notes": ["Coordinates of k are in the reciprocal axes of the conventional cell."], "values": {"band_gap_eV": 4.8, "gap_type": "indirect", "valence_top_at": "zone-boundary point k = (0, 0.5, 0.5)", "conduction_bottom_at": "Γ", "least_direct_gap_eV": 4.84, "least_direct_gap_at": "zone-boundary point k = (0, 0.5, 0.5)", "band_gap_with_spin_orbit_eV": 4.8}, "structure": {"cell": {"a": 8.459, "b": 9.108, "c": 9.359, "alpha": 74.62, "beta": 71.58, "gamma": 87.51}, "sites": [["C", "2i", 0.0749, 0.2441, 0.264], ["C", "2i", 0.1223, 0.3805, 0.1205], ["C", "2i", 0.149, 0.9728, 0.3276], ["C", "2i", 0.1783, 0.4316, 0.5974], ["C", "2i", 0.2199, 0.4031, 0.7345], ["C", "2i", 0.2516, 0.5584, 0.4782], ["C", "2i", 0.3299, 0.5011, 0.7519], ["C", "2i", 0.361, 0.659, 0.4908], ["C", "2i", 0.3876, 0.4689, 0.8942], ["C", "2i", 0.3985, 0.63, 0.6295], ["H", "2i", 0.0601, 0.7781, 0.6885], ["H", "2i", 0.0197, 0.9295, 0.3826], ["H", "2i", 0.0351, 0.3867, 0.0543], ["H", "2i", 0.0926, 0.356, 0.583], ["H", "2i", 0.1206, 0.2639, 0.3556], ["H", "2i", 0.1213, 0.487, 0.1533], ["H", "2i", 0.1692, 0.301, 0.8271], ["H", "2i", 0.2002, -0.0132, 0.4177], ["H", "2i", 0.2194, 0.8877, 0.2736], ["H", "2i", 0.4186, 0.7551, 0.3929], ["H", "2i", 0.3917, 0.5754, 0.9263], ["H", "2i", 0.4844, 0.707, 0.6423], ["H", "2i", 0.4832, 0.5665, 0.1384], ["P", "2i", 0.3383, 0.1744, 0.0733], ["P", "2i", 0.3643, 0.9571, 0.8773], ["N", "2i", 0.1564, 0.1148, 0.2093], ["N", "2i", 0.2912, 0.3536, 0.0297], ["N", "2i", 0.3768, 0.1028, 0.9288], ["N", "2i", 0.4898, 0.155, 0.1452], ["Cl", "2i", 0.1485, 0.8315, 0.013], ["Cl", "2i", 0.3198, 0.023, 0.668], ["F", "2i", 0.2172, 0.5847, 0.3413]], "relaxed_in": "r²SCAN+rVV10", "starting_structure": "a measured one from the Crystallography Open Database"}, "ground_state": {"method": "r²SCAN+rVV10", "program": "dft", "energy_above_hull_meV_per_atom": 226, "band_gap_eV": 3.8, "magnetic_order": "none"}, "notes_on_the_results": {"notes": ["Spin–orbit coupling doesn't change the gap in r²SCAN on this structure, and so is taken not to change HSE06's.", "The remaining notes are on the crystal's structure and ground state.", "Its volume ends 5% smaller than in the measured structure from which it began. The calculation leaves out thermal and zero-point expansion."]}, "run_times": {"this_property": ["HSE06 single point with band energies (64 atoms, 8 k-points, bands at 5 k-points): 44 s on 32 vCPUs (Intel Xeon).", "r²SCAN single point, 2 runs (64 atoms): 19 s (18 k-points) and 48 s (64 k-points) on 16 vCPUs (Intel Xeon).", "r²SCAN single point with band energies, 2 runs (64 atoms, 18 k-points): 38 s (bands at 46 k-points) and 42 s (bands at 76 k-points) on 16 vCPUs (Intel Xeon).", "r²SCAN+SOC single point with band energies (64 atoms, 18 k-points, with a search for the band edges over many further k-points): 51 s on 16 vCPUs (Intel Xeon).", "Together these used 76 vCPU-minutes.", "Of these, the runs added for a study of the band edges with spin–orbit coupling (methods run: r²SCAN, r²SCAN+SOC) used 53 vCPU-minutes.", "A calculation may also rest on runs that weren't added for it."]}}